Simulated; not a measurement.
{"title": "Cl• breaking the Si–Si back bond of (*Si)₂(*SiCl)SiCl, on Si(100)-(2×1), with one Cl on each dimer atom (doped with P)", "sort": "a radical's attack on a back bond", "process": "chemical etching, by neutral molecules or atoms in a vacuum, with no ions, light or solvent", "equation": "(*Si)₂(*SiCl)SiCl + Cl(g) → (*Si)(*SiCl)SiCl₂ + *Si", "notation": "A star marks an atom that is bound to the rest of the solid, a dot a dangling bond, and (g) one molecule or atom in the gas.", "surface": "Si(100)-(2×1), with one Cl on each dimer atom. P took the place of one Si atom below the surface, two bonds from the reacting atom. The cell is neutral.", "molecules": ["Cl, chlorine atom"], "series": [{"series": "A radical breaks one of a surface atom's bonds (the etchant: Cl; the surface: Si(100)-(2×1), with one Cl on each dimer atom; the site: 1; the atom's end groups: Cl; the atom's bonds to the solid: 3; the atom that the radical attacks: the reacting one; the dopant: P; the kind of bond: one to the solid)", "what_changes": "the bond", "here": "to *Si (a back bond)"}, {"series": "A radical breaks one of a surface atom's bonds (the etchant: Cl; the surface: Si(100)-(2×1), with one Cl on each dimer atom; the site: 1; the bond: to *Si (a back bond); the atom's end groups: Cl; the atom's bonds to the solid: 3; the atom that the radical attacks: the reacting one)", "what_changes": "the dopant", "here": "P"}, {"series": "A radical breaks one of a surface atom's bonds (the etchant: X; the surface: Si(100)-(2×1), with one X on each dimer atom; the site: 1; the bond: to *Si (a back bond); the atom's end groups: X; the atom's bonds to the solid: 3; the atom that the radical attacks: the reacting one; the dopant: P)", "what_changes": "the halogen X", "here": "Cl"}], "method": {"slab": "The slab was cut from the bulk crystal, with 7 atomic layers and an H-capped back. The lowest 2 layers and their H are held. For this record DFT relaxed all but the 32 held atoms of the slab's 80 (Si₅₅PH₁₆Cl₈), in a periodic cell of 10.87 by 10.87 Å at 90° (1.18 nm²) that is 25 Å high.", "dft": "Plane-wave PAW DFT, with a cutoff of 510 eV (around which the plane waves fade out), a 2×2 mesh of k-points shifted from Γ by 0.5 and 0.5 of a step, Gaussian smearing of 0.01 eV and a dipole correction. Each gas is one molecule in a box, at the same cutoff. Structures were converged on r²SCAN+rVV10's own forces, to 0.03 eV/Å unless a doubt says otherwise, by our optimiser, in which a learned potential only chooses the next point. Each energy is then a single point with a search for lower electronic states, magnetic ones included. The values in HSE06-D3(BJ), rev-vdW-DF2 and RPBE are such single points on r²SCAN+rVV10's structures, and not those methods' own minima or saddles. RPBE has no dispersion term, so can put a state that dispersion binds, as it does a large adsorbed molecule, far too high.", "search": "Paths were searched with the potential PET-MAD (PET-MAD-S 1.6, learned from r²SCAN without spin), with D3(BJ) added. From 2 choices of reacting atoms it relaxed 98 poses with the bonds half made, tried to climb from 6 of them to saddles, and drove the bonds from 10 other starts, and found 10 paths, repeats included. 2 of the lowest paths were then tried in DFT. The record gives one that runs downhill from the gas if there is one, and otherwise the lowest, preferring those without side reactions. Each saddle has a negative curvature in DFT, and was followed down on both sides. A lower path, or another reaction altogether, may exist. Any barrier between the gas and the path's start wasn't searched for in DFT. Beside those counts, a second search from 23 new starts, with another learned potential, offered DFT no further path. Paths that begin after some other reaction were refused. That was so for 2 of the first search's tries, so another reaction may come first. The lowest product was also sought by a second search, from new starts. Products with no other broken bond were also sought from every side of the bond. In a further try DFT led the etchant to the bond along 5 open lines, which PET-MAD had helped to choose. On a line, one of the etchant's atoms was held near points 0.2 Å apart while the rest relaxed roughly, and was then let go. Saddles were sought freely from the humps of any line that ended as asked. Of 5 starts, none gave the step's new bonds with no other change, and 5 took the etchant to another atom or bond. DFT then repeated 1 refused start, from this try or the earlier searches, with the same step at any atom that is equivalent by symmetry now counting. That gave no whole path that could be used.", "zero_point_terms": "They are harmonic, from the vibrations of 10 atoms at and around the reacting bonds, with all the others held.", "warnings": "The optimiser's points go through the program's interface for dynamics, which can warn of a trajectory's energy whenever the search jumps to an unrelated structure. A real change of electronic state at a given structure shows against its single point, and is then listed as a doubt."}, "known_errors": ["For five abstractions of H from silanes and germane by H or Br atoms in the gas, whose measured activation energies are 0.03 to 0.22 eV, r²SCAN+rVV10 and HSE06-D3(BJ) gave no barrier, and CCSD(T) on r²SCAN+rVV10's paths was 67% too low, so all missed our mark. The highest step of one atom's removal didn't predict the measured activation energies of eight whole etches of Si and SiO₂, and missed our mark. Three of those, all by halogens or their atoms, had a stage for which no path to a stable product was found, and the other five were off by 0.8 eV on average (about 80%).", "In a random 44 steps with a whole barrier, a harder search from another seed moved that by a mean 0.04 eV (3%), and lowered no highest saddle by over 0.05 eV, but in two it found only a barrier 0.3 or 0.5 eV (5 or 48%) higher. Of eight with a partial or stray path, it lowered one by 1.05 eV (75% of those barriers' mean). Of 11 with no barrier, it gave a saddle in one. ", "Energies are electronic ones, extrapolated to no smearing, with no zero-point, thermal or entropy terms and no spin–orbit coupling. They hold for this slab and coverage, and the slab's size wasn't varied for this case.", "One dopant atom in so small a slab is very heavy doping (about 2% of its Si atoms), with no depletion layer. Where its carrier leaves the band for the reacting site, the k-mesh is coarse: in the DFT code a finer one lowered two such barriers on B-doped Si by 0.09 eV (6%)."], "doubts": ["Semilocal DFT spreads an unpaired electron too widely, which usually lowers a radical's barriers, and can remove them.", "Spin–orbit coupling is left out. It lowers a free halogen atom more than a bound one, so energies from the gas are too low, slightly for Cl and most for I.", "Some of these results are doubtful; see the notes after them."], "reacting_bonds": {"mechanism_searched": "The radical binds to the reacting Si atom, and the bond parts. An attack on the bond's other atom is another step.", "site_and_mechanism": "directly", "bonds_to_form": ["Si49–Cl81"], "bonds_to_break": ["Si49–Si48"]}, "outcome": "No stable product was found. The atoms had to be dragged into the product's bonding, and fell out of it when they were let go. Any saddle among the states only leads to an intermediate on the way.", "values": [{"quantity": "barrier", "definition": "The step has no stable product, and so no barrier.", "eV": null}, {"quantity": "adsorption energy", "definition": "The energy of intermediate 1 less that of the reactants apart. It's negative where the gas binds, before it reacts. Only places near the reacting sites were searched. Here the adsorbed radical has already lost most of its spin, and so is chemically bound.", "eV": {"r²SCAN+rVV10": -2.59, "HSE06-D3(BJ)": -2.56, "rev-vdW-DF2": -2.64, "RPBE": -1.93}, "agreement": "The slab's 3 methods with dispersion agree on the sign, and span 0.08 eV, or 3% of r²SCAN+rVV10's value. RPBE, without dispersion, has the same sign as r²SCAN+rVV10.", "zero_point_term_to_add_eV": {"r²SCAN+rVV10": 0.01}}], "notes": ["No rate is given, since the barrier or the vibrations that were calculated don't support one."], "states": {"about": "All of these are r²SCAN+rVV10's, unless a key names another method. An atom's number is its place in the cell, and a bonded neighbour is any atom within about 1.3 times the sum of the covalent radii, which at a saddle can be a mere contact. Energies count from the surface before the step, with any arriving gas far away. An imaginary wavenumber is from DFT's curvature along a direction that the optimiser's model gave, so its size is a lower limit. Bader's charges are left out where their basins were doubtful, and on a slab with covalent bonds between like atoms, where their signs can mislead. Löwdin's are on another scale, and are too positive by the electrons that their orbitals miss, as their mean shows. Atoms' moments are Hirshfeld's. A slab's gap and edges are those of the whole thin slab at its k-points, surface states and underside included, so they aren't the material's own. Those points omit Γ, so they can overstate even the slab's gap, and serve only to compare states. The dipole is the whole cell's, and is positive where its positive end is on top.", "in_order": [{"state": "the surface before the step", "is": "a minimum", "lengths_Å": {"Si49–Si48": 2.33}, "bonded_neighbours_Å": {"Si48": "Si49 2.33, Si36 2.34, Si56 2.34, Si33 2.36", "Si49": "Cl73 2.06, Si48 2.33, Si41 2.36, Si52 2.39"}, "loewdin_charges_e": {"Si48": -0.01, "Si49": 0.36, "mean of all atoms": 0.05}, "gap_eV": {"r²SCAN+rVV10": 0.0, "HSE06-D3(BJ)": 0.0}, "dipole_e_Å": -0.71}, {"state": "the arriving gas", "is": "an atom of Cl", "bonded_neighbours_Å": {"Cl81": "none"}, "loewdin_charges_e": {"Cl81": 0.01, "mean of all atoms": 0.01}, "moments_muB": {"molecule": 1.0, "Cl81": 1.0}}, {"state": "the path's start", "is": "a minimum", "energy_eV": -0.76, "lengths_Å": {"Si49–Cl81": 5.05, "Si49–Si48": 2.34}, "bonded_neighbours_Å": {"Si48": "Si36 2.34, Si49 2.34, Si56 2.36, Si33 2.37", "Si49": "Cl73 2.03, Si48 2.34, Si41 2.37, Si52 2.41", "Cl81": "none"}, "loewdin_charges_e": {"Si48": -0.01, "Si49": 0.37, "Cl81": -0.51, "mean of all atoms": 0.04}, "moments_muB": {"cell": 0.0, "Cl81": 0.35}, "gap_eV": {"r²SCAN+rVV10": 0.04, "HSE06-D3(BJ)": 0.04}, "dipole_e_Å": -1.66}, {"state": "the saddle", "is": "a saddle", "energy_eV": -0.67, "lengths_Å": {"Si49–Cl81": 4.51, "Si49–Si48": 2.35}, "angles_deg": {"Si48–Si49–Cl81": 78}, "imaginary_wavenumber_per_cm": 57, "bonded_neighbours_Å": {"Si48": "Si49 2.35, Si36 2.37, Si56 2.37, Si33 2.38", "Si49": "Cl73 2.02, Si48 2.35, Si41 2.37, Si52 2.40", "Cl81": "none"}, "loewdin_charges_e": {"Si48": -0.01, "Si49": 0.38, "Cl81": -0.57, "mean of all atoms": 0.05}, "moments_muB": {"cell": 0.0, "Cl81": 0.24}, "gap_eV": {"r²SCAN+rVV10": 0.06, "HSE06-D3(BJ)": 0.08}, "dipole_e_Å": -1.47}, {"state": "intermediate 1", "is": "a minimum", "energy_eV": -2.59, "lengths_Å": {"Si49–Cl81": 3.41, "Si49–Si48": 2.35}, "bonded_neighbours_Å": {"Si48": "Si49 2.35, Si56 2.36, Si33 2.37, Si36 2.45, Cl81 2.57", "Si49": "Cl73 2.05, Si48 2.35, Si41 2.38, Si52 2.39", "Cl81": "Si45 2.56, Si48 2.57"}, "loewdin_charges_e": {"Si48": 0.11, "Si49": 0.37, "Cl81": -0.36, "mean of all atoms": 0.04}, "gap_eV": {"r²SCAN+rVV10": 1.3, "HSE06-D3(BJ)": 1.72}, "dipole_e_Å": -0.81, "other_bonds_since_the_reactants": "Si45–Cl81 and Si48–Cl81 formed"}, {"state": "the path's end", "is": "no minimum, but the point to which the atoms were dragged", "energy_eV": -1.88, "lengths_Å": {"Si49–Cl81": 2.07, "Si49–Si48": 3.01}}]}, "structures": {"about": "Positions in Å of the reacting groups and the atoms that hold them, with the vacuum along +z. The minima and saddles are r²SCAN+rVV10's. The slab is periodic in its plane, so two bonded atoms may be printed a cell apart.", "the path's start": "Si33 0.00 5.44 12.47; Si36 2.72 2.72 12.25; Si41 4.17 6.70 13.67; Si48 1.41 4.00 13.71; Si49 3.21 4.92 14.91; Si52 4.91 3.23 14.89; Si56 0.50 2.22 14.95; Cl73 2.68 5.50 16.79; Cl81 0.01 5.43 18.79", "the saddle": "Si33 0.00 5.44 12.52; Si36 2.70 2.74 12.28; Si41 4.16 6.69 13.65; Si48 1.40 4.01 13.80; Si49 3.27 4.91 14.92; Si52 4.94 3.19 14.86; Si56 0.50 2.16 14.97; Cl73 3.00 5.50 16.84; Cl81 0.00 5.43 17.98"}, "notes_on_the_results": {"doubts": ["Another proposed path, which might be lower, came to nothing in DFT. The etchant had already reacted where the path began.", "One of the potential's lowest adsorbed complexes reacted as DFT relaxed it, by this step or another, so there may be a way with no barrier."]}, "run_times": ["r²SCAN+rVV10 relaxation, with the learned potential PET-MAD choosing the steps, 7 runs (80 to 81 atoms): 146 to 1,023 s each on 16 vCPUs (AMD EPYC, Intel Xeon).", "r²SCAN+rVV10 single point, with a search for lower electronic states, 11 runs (80 to 81 atoms): 68 to 655 s each on 16 vCPUs (AMD EPYC, Intel Xeon, Intel Xeon Platinum 8488C).", "search for the step's paths with the learned potential PET-MAD and D3(BJ) (81 atoms): 2,084 s on 16 vCPUs (AMD EPYC).", "starts for a second search with the learned potential PET-MAD and D3(BJ) (81 atoms): 215 s on 8 vCPUs (AMD EPYC).", "searches for saddles and their ends with a learned potential, and not DFT (81 atoms): 57 s on one shared H100.", "r²SCAN+rVV10 relaxation of a molecule in the DFT code, with the learned potential PET-MAD choosing the steps (1 atoms): 75 s on 8 vCPUs (AMD EPYC).", "r²SCAN+rVV10 single point of a molecule in the DFT code, with a search for lower electronic states (1 atoms): 127 s on 8 vCPUs (AMD EPYC).", "r²SCAN+rVV10 search for saddles and their ends in the DFT code, with the learned potential PET-MAD choosing the steps (81 atoms): 4,370 s on 16 vCPUs (AMD EPYC).", "search for the lowest product with the learned potential PET-MAD and D3(BJ) (81 atoms): 217 s on 16 vCPUs (AMD EPYC).", "first guesses at the step's saddles with the learned potential PET-MAD and D3(BJ) (81 atoms): 180 s on 16 vCPUs (AMD EPYC).", "relaxations with a learned potential, and not DFT (81 atoms): 46 s on one shared H100.", "rev-vdW-DF2 single point of a molecule in the DFT code, with a search for lower electronic states (1 atoms): 102 s on 8 vCPUs (AMD EPYC).", "RPBE single point of a molecule in the DFT code, with a search for lower electronic states (1 atoms): 35 s on 8 vCPUs (AMD EPYC).", "HSE06-D3(BJ) single point of a molecule in the DFT code, with a search for lower electronic states (1 atoms): 33 s on 8 vCPUs (AMD EPYC).", "rev-vdW-DF2 single point, with a search for lower electronic states (80 atoms): 202 s on 16 vCPUs (Intel Xeon).", "RPBE single point, with a search for lower electronic states (80 atoms): 71 s on 16 vCPUs (Intel Xeon).", "HSE06-D3(BJ) single point, with a search for lower electronic states (80 atoms): 14 s on one H100.", "rev-vdW-DF2 single points on 3 structures in the DFT code, with a search for lower electronic states (81 atoms): 191 s on 16 vCPUs (AMD EPYC).", "RPBE single points on 3 structures in the DFT code, with a search for lower electronic states (81 atoms): 491 s on 16 vCPUs (Intel Xeon).", "HSE06-D3(BJ) single points on 3 structures in the DFT code, with a search for lower electronic states (81 atoms): 63 s on one H100.", "r²SCAN+rVV10 force constants by finite differences in the DFT code (1 atoms): 80 s on 8 vCPUs (AMD EPYC).", "r²SCAN+rVV10 force constants by finite differences in the DFT code, 4 runs (80 to 81 atoms): 792 to 1,843 s each on 16 vCPUs (AMD EPYC 9755, Intel Xeon Platinum 8488C).", "search for open lines to the bond with the learned potential PET-MAD and D3(BJ) (81 atoms): 801 s on 16 vCPUs (AMD EPYC).", "r²SCAN+rVV10 search for a direct attack in the DFT code, with the learned potential PET-MAD choosing the steps, 6 runs (81 atoms): 1,133 to 4,157 s each on 16 vCPUs (AMD EPYC, Intel Xeon).", "search for an intact product with the learned potential PET-MAD and D3(BJ) (81 atoms): 310 s on 16 vCPUs (AMD EPYC)."]}